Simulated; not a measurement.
{"film": "amorphous In–Zn oxide (In:Zn = 1:5)", "defect": "one or two trapped holes", "series": "Trapped holes in amorphous In–Zn oxide (In:Zn = 1:5), from site to site", "method": "Plane-wave PAW DFT in our DFT code, at the one k-point (¼, ¼, ¼) and at the film's own fixed lattice. r²SCAN found the structures, with the middle of a smooth cutoff at 330 eV in the searches and then at 540 eV. HSE06, DD-PBE0 and HISS are single points at those structures, at 510 eV. DD-PBE0 has 1/ε∞ = 0.253 of exact exchange, by the film's calculated ε∞, and HISS is a double range-separated hybrid. An even number of electrons was relaxed without spin, and then tested for a lower magnetic state in r²SCAN, but not in the hybrids. \"HSE06, relaxed\" is no single point, but has each structure converged again in HSE06. At each charge DFT relaxed starting structures about the site. Where a first round of those gave a form of the wanted sort, with an even number of electrons, a learned potential proposed more. The lowest form of that sort was taken, which needn't be the lowest in the cell. Where hops were searched, it then settled, step by step, into any lower minimum that it reaches with its charge kept, either over less than 0.2 eV or, if that minimum is no hop away, by a way no higher than its lowest hop. The film wasn't annealed about it. No atom comes or goes, and charge 0 is the perfect film. At +2 two O are bonded, as a peroxide. The first starts lay within about 3.5 Å of the chosen O, and were followed wherever they relaxed to. At +1 one hole is trapped, within 4.2 Å of the chosen O, and may lie on other atoms. A single hole counts as trapped if two atoms have at least 0.45 of its spin in r²SCAN, by Hirshfeld's moments. r²SCAN tends to spread a hole, and to distort the film too little about it. It may find none where a hybrid would, and the hybrids' single points may bind one too weakly. That, or a missed form, would make the correlation energy U too low. So a hole was also relaxed in HSE06 directly, with the metals pushed back from one O near the defect, and the spin set there. It began from r²SCAN's lowest minimum, or from the form with no hole, and r²SCAN's starts may include its result. In \"HSE06, relaxed\", levels and comparisons between sites take the lower of the two forms, unless that hole went over 4.2 Å away. Where it's over 0.1 eV the lower, those comparisons leave out the other methods' values that involve this charge, as a film's means always do. They leave out those values in every method where HSE06's hole didn't stay at the defect, and r²SCAN's lies over 0.2 eV above one that spread or went elsewhere. A formation energy has the Fermi level at the same method's conduction edge and has Kumagai and Oba's correction for a charge's images. A level (q/q′) is the Fermi level at which those charges' lowest forms tie. Unless they say otherwise, levels are counted from the same method's conduction edge in the perfect cell, with its atoms at rest, so a positive one is in the band. The valence edge is that cell's highest filled level, and a level under it means that the holes would rather be in the band. Two charges' forms may lie at different places, and what is calculated from both then includes the energy of that move. The edges are from a 2×2×2 mesh through Γ. Electrons that spread over more than a quarter of the atoms are the band's, and give no value. Atoms' charges and spins, lengths and harmonic wavenumbers are r²SCAN's, the last with all but the defect's own atoms held. A free energy adds the ideal gases, those atoms' modes and an O₂'s spin states, less the chosen O's three modes for each O of the film that those atoms include or replace, and no other change in the film's vibrations or edges. To see whether the glass itself had relaxed, each of r²SCAN's forms was undone and relaxed, which can miss a gain. A form one hop away wasn't, and may include one. It's the end of a hop that was recorded, and others may end lower. In, Ga and Zn count as bonded to O, F or N within 2.65, 2.35 and 2.5 Å, and to Cl within 0.35 more. Two anions are bonded within 2.1 Å, or 2.3 with Cl. A metal's count of O leaves out an added O₂. Its bond to O is broken or made if it passes that length by 0.15 Å on both sides. Coordinates are in Å from the middle of the defect's anions, or from the O that has most of a lone hole, as are a form's distances to the chosen site and to other forms. The film's change leaves out any atom that is added or taken out, with its bonds.", "film's_making": "The film is modelled by 6 cubic, periodic and stoichiometric cells of 150 atoms, with no surface and no hydrogen of their own. A learned potential cooled each from a melt, at 30 K/ps from 1,900 to 700 K, at no pressure. Most compositions were cooled more slowly, but those like this one then tend to crystallise. 2 more of this film's cells were dropped for beginning to crystallise. r²SCAN relaxed the cells to zero pressure, though a cube keeps a shear stress of about 1 GPa, and aged them: it put a vacancy (neutral, and +2) or a proton at each O, or a hydride beside each metal atom, relaxed, undid that and relaxed again, and kept any form that was over 0.04 eV lower with no O–O or metal–metal bond. A wider search can still find lower ones. A sputtered or ALD film isn't made so, and its structure may differ.", "known_errors": "At 30 sites of ten such defects in three compositions, r²SCAN's search was repeated with up to twice the starts and other random shakes. Of their 55 forms, 51 kept their energy within 0.05 eV. The other four differed by 0.3 to 0.5 eV (20 to 35% of r²SCAN's mean gap), two each way, so a search can miss a lower form. In cells four times as large, relaxed again in r²SCAN at the lower cutoff and with no new search, 55 formation energies moved by 0.13 eV, and 39 levels by 0.12 (root mean squares; both about 9% of that gap). Those of charged added O, of two holes and of two trapped electrons moved by up to 0.5. One lone hole spread further there. At the same structures, 16 r²SCAN levels differed in VASP by 0.04 eV, and 47 formation energies by 0.08 (root mean squares; 3 and 6% of that gap). From each method's conduction edge, 27 two-electron levels of added O, and of N, F or Cl in an O's place, lay on average 0.60 eV higher in r²SCAN than in the RPA with G₀W₀'s edge, and 0.42 higher in HSE06 (20 and 14% of G₀W₀'s gap). DD-PBE0's and HISS's differed from the RPA's by 2 and 4% of it (root mean squares).", "lab_check": "No energy or level of this defect in an amorphous film was compared with a measurement, so those and their trends with composition are unchecked. We found no sound measured energy of a peroxide of In, Ga or Zn. In crystals, the enthalpies of making Li₂O₂, SrO₂ and BaO₂ from their metals' oxides and O₂ were compared with measured ones, at 298 K and with r²SCAN's harmonic modes. HSE06's were too high by 0.29 eV for each added O (a root mean square; 49% of their size), which misses our bar of 0.2 eV, DD-PBE0's by 49%, HISS's by 41% and r²SCAN's by 27%. HSE06's changes between metals were off by 17% of the measured changes, within our bar of 50%. In crystalline β-Ga₂O₃ a spin resonance is put down to a hole that traps itself on one O, though that is disputed. r²SCAN's search found none there, which is a miss. HSE06's direct relaxation was added after that, and so doesn't count, but traps one, with its level 0.14 eV (3% of the gap) over the valence edge. HSE06's gap of amorphous InGaZnO₄ is 21% under measured ones, and DD-PBE0's and HISS's are 8 to 9% over.", "cell": {"atoms": "In12 Zn60 O78", "side_Å": 12.24, "film's_density_g/cm³": 5.92}, "site": "cell 2, site 144, an O that was chosen for having the largest share of its cell's highest filled level in r²SCAN", "that_O_in_the_perfect_film": {"its_metals_(and_how_many_O_each_has)": "Zn at 1.90 Å (4 O), Zn at 1.98 Å (4 O), Zn at 1.98 Å (5 O), Zn at 2.18 Å (5 O), Zn at 2.29 Å (5 O)", "Bader_charge_e": -1.27, "electron's_potential_energy_over_the_mean_at_O_eV": 0.66, "atoms_within_3.5_Å_of_it_xyz": "O 0.00 0.00 0.00; Zn -0.72 1.67 -0.57; Zn -1.43 -0.34 1.32; Zn -0.56 -1.62 -0.99; Zn 1.99 -0.66 -0.56; Zn 1.17 1.12 1.63; O 2.04 1.25 -1.16; O -2.39 1.17 0.50; O -0.09 0.01 2.71; O 2.29 -0.64 1.45; O 0.87 -1.23 -2.34; O -0.07 -2.73 0.59; O 0.43 2.79 0.67; O -2.49 -1.50 -1.33; Zn 1.36 0.54 -2.96; In 1.07 -2.19 2.22"}, "cell's_gap_eV": {"r²SCAN": 0.86, "HSE06": 1.95, "DD-PBE0": 2.67, "HISS": 2.81, "HSE06, relaxed": 1.99}, "calculated_static_permittivity_in_the_correction": 12.1, "charges": [{"charge": "+2", "starting_structures": "41, of which 4 shared their charge with a band, or had no bond to hold it", "it_is": "a peroxide ion", "bonds": ["O–O at 1.495 Å"], "its_anions": [{"atom": "O", "its_metals_(and_how_many_O_each_has)": "Zn at 2.06 Å (4 O), In at 2.24 Å (5 O), Zn at 2.34 Å (5 O)", "Bader_charge_e": -0.71}, {"atom": "O", "its_metals_(and_how_many_O_each_has)": "Zn at 2.05 Å (5 O), Zn at 2.07 Å (5 O), Zn at 2.09 Å (5 O)", "Bader_charge_e": -0.72}], "from_the_chosen_site_Å": 1.85, "film's_change": {"furthest_move": "O by 1.21 Å", "move_over_0.5_Å": "3 O and 2 Zn", "bonds_broken": "3 Zn–O", "bonds_made": "3 Zn–O"}, "atoms_within_3.5_Å_xyz": "O 0.28 0.46 -0.52; O -0.28 -0.46 0.52; Zn -1.83 0.94 0.36; Zn -0.03 -0.58 -2.27; Zn 0.64 -2.31 0.35; Zn 0.10 0.13 2.44; O -0.75 1.97 1.59; In 2.48 0.67 -0.89; O -0.51 -2.26 -1.53; Zn 0.73 2.79 0.65; O 1.10 -1.78 2.31; O 1.93 -0.59 -2.46; O 0.24 3.06 -1.29; Zn -1.99 -2.65 -0.34; O -2.68 1.72 -1.13; O 2.60 2.13 0.64", "its_own_atoms'_wavenumbers_cm⁻¹": [858, 444, 365, 337, 301, 188], "formation_energy_eV": {"r²SCAN": 2.31, "HSE06": 2.72, "DD-PBE0": 3.35, "HISS": 3.63, "HSE06, relaxed": 2.73}, "of_which_the_images'_correction_in_r²SCAN_eV": 0.47}, {"charge": "+1", "starting_structures": "12, of which 12 spread the hole over many atoms", "no_form_in_r²SCAN": "r²SCAN found none here.", "the_hole_as_it_relaxed_in_HSE06_directly,_with_that_method's_lengths_and_spins": {"atoms_with_at_least_0.1_of_the_hole's_spin": [{"atom": "O", "its_metals_(and_how_many_O_each_has)": "Zn at 1.94 Å (4 O), Zn at 1.98 Å (5 O), Zn at 2.07 Å (4 O), Zn at 2.22 Å (5 O)", "spin": 0.48}, {"atom": "O", "its_metals_(and_how_many_O_each_has)": "Zn at 1.97 Å (4 O), Zn at 2.02 Å (4 O), Zn at 2.02 Å (5 O), Zn at 2.21 Å (5 O)", "spin": 0.35, "from_the_first_Å": 2.45}], "from_the_chosen_site_Å": 0.25, "from_the_other_charges'_forms_Å": {"+2": 1.9}, "film's_change": {"furthest_move": "O by 0.26 Å", "bonds_broken": "1 Zn–O"}, "formation_energy_eV": {"HSE06, relaxed": 1.63}}}], "levels_from_the_conduction_edge_eV": {"(+2/0)": {"r²SCAN": -1.16, "HSE06": -1.36, "DD-PBE0": -1.68, "HISS": -1.82, "HSE06, relaxed": -1.37}, "(+2/+1)": {"HSE06, relaxed": -1.1}, "(+1/0)": {"HSE06, relaxed": -1.63}}, "those_levels_over_the_valence_edge_eV": {"(+2/0)": {"r²SCAN": -0.3, "HSE06": 0.59, "DD-PBE0": 0.99, "HISS": 1.0, "HSE06, relaxed": 0.62}, "(+2/+1)": {"HSE06, relaxed": 0.89}, "(+1/0)": {"HSE06, relaxed": 0.36}}, "correlation_energy_U,_the_second_electron's_level_less_the_first's_eV": {"HSE06, relaxed": -0.52}, "notes": ["In r²SCAN the level (+2/0) is under the valence edge, so that charge's holes would rather be in the band."], "note_on_the_runs": "A run of rough relaxations has up to four, with the time of all and the steps of the longest.", "run_times": ["rough r²SCAN relaxations of a search, in our DFT code, 31 runs (150 atoms): 68 to 1,437 s each on 4 vCPUs (AMD EPYC, Intel Xeon).", "relaxations with a learned potential, and not DFT (150 atoms): 6 s on one shared H100.", "r²SCAN relaxation and single point, in our DFT code, 2 runs (150 atoms): 151 to 249 s each on 8 vCPUs (AMD EPYC, Intel Xeon).", "single points in HSE06, DD-PBE0, HISS, with the search for lower states, in our DFT code, 2 runs (150 atoms): 39 to 47 s each on one H100.", "HSE06 relaxation and single point, in our DFT code, 3 runs (150 atoms): 25 to 53 s each on one H100.", "r²SCAN force constants by finite differences, in our DFT code, 2 runs (150 atoms): 298 to 1,047 s each on 8 vCPUs (Intel Xeon).", "single points in r²SCAN, HSE06, DD-PBE0, HISS, with the search for lower states, in our DFT code (150 atoms): 101 s on one H100.", "single points in HSE06, with the search for lower states, in our DFT code (150 atoms): 36 s on one H100."]}